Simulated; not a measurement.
{"formula": "MnSnF4", "space_group": "C2", "property": "band gap and magnetic moments under pressure", "method": {"name": "r²SCAN+U+rVV10 (U = 1.7 eV on Mn), from cells of slightly less and more volume with the shape and atoms relaxed, at 0 K", "program": "dft", "known_error": "In our tests of r²SCAN on nine mostly stiff crystals without moments, the gap's dE/d ln V was on average 1.0 eV from the measured one and its dE/dP 7 meV per GPa, though a soft crystal's error per GPa can be many times that, and those tests say nothing of a magnet's slopes."}, "notes": ["Its molecules, chains or layers are only weakly bound to one another, so the modulus, and any slope per GPa, is rough.", "The slopes leave out spin–orbit coupling, which can change them.", "The remaining notes are on the crystal's structure and ground state.", "In our tests on five chlorides and bromides, the gap in r²SCAN with a U was up to 1.5 eV too narrow. We have tested no fluoride, whose gap may be several eV too narrow.", "r²SCAN+U+rVV10 can choose the wrong magnetic order, or give one to a crystal that really has none."], "caution": "Some of these results are doubtful; see the notes after them.", "values": {"gap_slope_with_pressure_meV_per_GPa": -32.4, "gap_slope_with_log_volume_eV": 1.04, "least_direct_gap_slope_with_log_volume_eV": 1.46, "log_moment_slope_with_log_volume": 0.03, "hydrostatic_bulk_modulus_GPa": 32.0}, "structure": {"cell": {"a": 13.244, "b": 5.507, "c": 5.222, "beta": 108.71}, "sites": [["Mn", "2a", 0, 0, 0], ["Mn", "2b", 0, 0.4553, 0.5], ["Sn", "4c", 0.2067, 0.5667, 0.2239], ["F", "4c", 0.0597, 0.7198, 0.296], ["F", "4c", 0.0808, 0.2432, 0.2954], ["F", "4c", 0.1328, 0.3985, 0.851], ["F", "4c", 0.1539, 0.8794, 0.9701]], "relaxed_in": "r²SCAN+U+rVV10 (U = 1.7 eV on Mn)", "starting_structure": "a calculated one from the Alexandria database"}, "ground_state": {"method": "r²SCAN+U+rVV10", "program": "dft", "energy_above_hull_meV_per_atom": 37, "band_gap_eV": 3.68, "band_gap_with_spin_orbit_eV": 3.67, "magnetic_order": "ferrimagnetic"}, "notes_on_the_results": {"notes": ["With 2% less and more volume (steps of 0.02 in ln V), and the shape and atoms relaxed, in the same magnetic order, the pressure changes by +0.70 and −0.59 GPa, which is a bulk modulus of 32.0 GPa. Each 1% of volume changes a by 0.35%, b by 0.33% and c by 0.27%, and the angles too.", "The r²SCAN+U+rVV10 gap changes by −24 meV when squeezed and by +17 meV when stretched, so dE/d ln V is 1.04 eV and dE/dP is −32.4 meV per GPa.", "The least direct gap changes by −28 meV when squeezed and by +30 meV when stretched, so its dE/d ln V is 1.46 eV and its dE/dP is −45.7 meV per GPa.", "The integral of the spin density's size, which is 0.82 μB per atom, changes by −0.05% when squeezed and by +0.05% when stretched, so d ln m/d ln V is 0.03.", "In this method a strain lowers the structure's energy, so it is mechanically unstable, and these results are for it with its symmetry kept.", "The remaining notes are on the crystal's structure and ground state.", "Another structure of this formula, one from Alexandria in space group P-1, lies 23 meV per atom below the crystal.", "Its opposed Mn moments are equal, as in an antiferromagnet, and it counts as ferrimagnetic only because no symmetry relates their sites."]}, "run_times": {"this_property": ["r²SCAN+U+rVV10 relaxation in a fixed cell, 9 runs (12 atoms, 243 k-points, spin-polarised): from 25 s (2 steps) to 59 s (6 steps) on 16 vCPUs (AMD EPYC), summing to 5.9 min.", "r²SCAN+U+rVV10 single point with band energies, 3 runs (12 atoms, 243 k-points, spin-polarised): from 22 s (bands at 66 k-points) to 24 s (bands at 68 k-points) on 16 vCPUs, summing to 69 s.", "Together these used 1.9 vCPU-hours."]}}